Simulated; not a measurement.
{"formula": "YAgO2", "space_group": "P6_3/mmc", "property": "Seebeck coefficient against doping and temperature", "of": {"carriers": "electrons"}, "method": {"name": "Boltzmann equation at a constant relaxation time, on HSE06's bands with spin–orbit coupling, as our own script fitted them to its levels and r²SCAN's", "program": "The DFT code and BoltzTraP2 26.3.1", "known_error": "In our only tests with gaps over 1 eV in r²SCAN, on three oxides and TiCoSb, whose gaps reach 2.2 eV, it fell short of all 14 measured coefficients, typically by a third. Our checks add no k-points between the lines that a note describes, so a value can occasionally be off by several times what they show, above all where many bands cross near an edge, as in a supercell."}, "notes": ["Each mass is that of one parabolic band with as many electrons and the same conductivity or Seebeck coefficient.", "The values without an axis are for grains of all orientations side by side.", "While one sign of carrier conducts, the coefficient depends on how the relaxation time changes with energy, and not on its length. The second set of values has scattering in proportion to the density of states, which in doped crystals missed measurements by more, nearly always falling short, and sometimes had the wrong sign.", "Doping only moves the Fermi level in the static crystal's bands, which is crude at 10²¹ per cm³. Phonon drag and polarons are left out, and whether the crystal can be so doped or so heated isn't calculated.", "The remaining notes are on the crystal's structure and ground state.", "r²SCAN puts Cu's and Ag's filled d levels too high, so such a compound's gap is typically 0.8 to 1.5 eV too narrow, and can close."], "caution": "Some of these results are doubtful; see the notes after them.", "structure": {"cell": {"a": 3.504, "c": 12.408}, "sites": [["Ag", "2c", "1/3", "2/3", 0.25], ["Y", "2a", 0, 0, 0], ["O", "4f", "1/3", "2/3", 0.0841]], "relaxed_in": "r²SCAN", "starting_structure": "a calculated one from the Materials Project"}, "values": {"net_doping_per_cm3": [1e+18, 1e+19, 1e+20, 1e+21], "seebeck_coefficient_microvolt_per_K": {"300 K": [-442, -249, -92, -28], "600 K": [-536, -339, -158, -56], "900 K": [-595, -398, -210, -89]}, "seebeck_coefficient_with_scattering_by_density_of_states_microvolt_per_K": {"300 K": [-394, -203, -59, -8], "600 K": [-482, -286, -110, -5], "900 K": [-534, -337, -150, -12]}, "seebeck_coefficient_by_axis_microvolt_per_K": {"a": {"300 K": [-442, -248, -90, -23], "600 K": [-534, -337, -156, -52], "900 K": [-592, -394, -207, -89]}, "c": {"300 K": [-443, -249, -94, null], "600 K": [-538, -341, -161, -59], "900 K": [-597, -400, -213, -89]}}, "conductivity_over_relaxation_time_1e18_per_ohm_m_s": {"300 K": [0.045, 0.44, 4.2, 31], "600 K": [0.042, 0.42, 4.0, 30], "900 K": [0.039, 0.38, 3.7, 27]}, "conductivity_over_relaxation_time_by_axis_1e18_per_ohm_m_s": {"a": {"300 K": [0.029, 0.29, 2.7, 19], "600 K": [0.027, 0.27, 2.6, 18], "900 K": [0.025, 0.25, 2.4, 16]}, "c": {"300 K": [0.075, 0.74, 7.0, null], "600 K": [0.071, 0.71, 6.8, 53], "900 K": [0.066, 0.66, 6.4, 48]}}, "fermi_level_above_the_conduction_band_bottom_eV": {"300 K": [-0.07, 0.0, 0.11, 0.43], "600 K": [-0.19, -0.07, 0.08, 0.41], "900 K": [-0.34, -0.16, 0.04, 0.37]}, "conductivity_mass_in_electron_masses": {"300 K": [0.63, 0.64, 0.68, 0.9], "600 K": [0.67, 0.68, 0.71, 0.95], "900 K": [0.73, 0.73, 0.76, 1.0]}, "seebeck_mass_in_electron_masses": {"300 K": [0.67, 0.67, 0.7, 0.92], "600 K": [0.69, 0.7, 0.71, 0.95], "900 K": [0.73, 0.73, 0.75, 1.1]}, "highest_power_factor_over_relaxation_time_1e10_W_per_m_K2_s": {"300 K": null, "600 K": 10, "900 K": 21}, "doping_at_that_power_factor_per_cm3": {"300 K": null, "600 K": 1e+20, "900 K": 1e+21}, "seebeck_coefficient_at_that_power_factor_microvolt_per_K": {"300 K": null, "600 K": -136, "900 K": -89}, "with_a_coefficient_of_at_least_100_microvolt_per_K": {"highest_power_factor_over_relaxation_time_1e10_W_per_m_K2_s": {"900 K": 20}, "doping_at_that_power_factor_per_cm3": {"900 K": 7e+20}, "seebeck_coefficient_at_that_power_factor_microvolt_per_K": {"900 K": -100}}, "gap_of_these_bands_eV": 3.83}, "ground_state": {"method": "r²SCAN", "program": "dft", "energy_above_hull_meV_per_atom": 0, "magnetic_order": "none"}, "notes_on_the_results": {"notes": ["The bands are r²SCAN's, corrected by a fit to HSE06's own levels at 41 k-points. Near the edges the fit misses a point that is left out of it by about 3 meV, on average.", "The bands have a gap of 3.83 eV, against a gap of 2.86 eV in r²SCAN with spin–orbit coupling.", "The sums count the calculated bands' states within 1.2 eV of the band edges, with BoltzTraP2's limit on the Fermi function's argument (fd._FD_XMAX) set to 60. For the second set, our script finds the mean squared velocity at each energy in bins of 0.005 meV, on up to eight randomly shifted k-meshes.", "BoltzTraP2 interpolated the bands from 350 k-points that symmetry leaves distinct, and misses further points near the edges by about 1 meV. The crystal's lattice planes lie up to 12.4 Å apart, so each k-point near a band edge was put on a line of 12 across the zone, at right angles to those planes. As a check, the sums were repeated with lines of half as many, and with a Fourier series that is smoother from one line to the next, each time with other random shifts. That changes the given tables of Seebeck coefficients and conductivities by 5% or less, with a coefficient's size taken as at least 86 μV/K and at most 500. Any that it changes by over 5%, or doesn't give, is null, as is an axis's coefficient wherever its conductivity is. So is any mass or power factor that rests on one, or itself changes by over 10%, or whose best doping isn't settled.", "The highest power factor is sought among the dopings of 10¹⁷ to 10²¹ per cm³ that give the coefficient the carriers' own sign, and leave the Fermi level within 0.5 eV of the gap. At 900 K it is still rising at one of those limits. At 900 K its coefficient is under 100 μV/K in size, so the carriers' own conduction of heat would leave a poor thermoelectric."]}, "run_times": {"this_property": ["r²SCAN+SOC single point with band energies, 2 runs (8 atoms, 98 k-points): 5 s (bands at 32 k-points) and 10 s (bands at 122 k-points) on 16 vCPUs (AMD EPYC).", "r²SCAN+SOC single point with band energies, 4 runs (8 atoms, 98 k-points): from 16 s (bands at 16 k-points) to 31 s (bands at 10 k-points) on 4 vCPUs (Intel Xeon), summing to 99 s.", "Gaussian-process model of a hybrid's correction to the bands, 3 runs: 1 s each on 4 vCPUs (Intel Xeon), summing to 3 s.", "HSE06+SOC single point with band energies, 2 runs (8 atoms, 50 k-points, light settings): 34 s (bands at 13 k-points) and 44 s (bands at 18 k-points) on 16 vCPUs (AMD EPYC).", "r²SCAN+SOC single point with band energies, 2 runs (8 atoms, 98 k-points, bands at 100 k-points): 13 to 14 s each on 16 vCPUs (Intel Xeon).", "BoltzTraP2, band interpolation and Boltzmann transport, 3 runs (8 atoms, 6 bands): from 22 s to 26 s (both of those: 350 irreducible k-points) on 4 vCPUs (AMD EPYC), summing to 70 s.", "Together these used 43 vCPU-minutes."]}}